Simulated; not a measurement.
{"material": "amorphous Ti₀.₆P₀.₄O₂.₂ on GaN", "family": "amorphous insulators on GaN and silicon carbide", "design": {"channel": "GaN", "host": "Ti", "guest": "P", "share": 0.4, "nitrogen": 0}, "what": "one cell of amorphous Ti₀.₆P₀.₄O₂.₂", "formula": "Ti21O77P14", "method": "Quenched from the melt with the learned potential PET-MAD, which also gave the vibrations, and relaxed with its cell in r²SCAN (our DFT code). The gap with vibrations is from one snapshot, so its difference from the gap at rest is noisy. A gap is at Γ. It passes over one filled level for every 20 anions, and up to as many empty ones that are spread over fewer than ten atoms. The optical permittivity is from r²SCAN in VASP.", "check_against_measurements": {"summary": "Barriers for holes were compared with 18 photoemission values from three groups, mostly of simple oxides on GaN. A change of insulator within one group's values was 0.63 eV off, against 1.03 eV for predicting no change, but among the metal oxides alone it was hardly better than predicting no change. Barriers for electrons failed the same check (1.6 eV off, no better than no change), and oxynitrides, the interface's own dipole and the other properties are unchecked.", "properties": {"barrier for holes": {"bar": "missed, with an error in a change of 0.63 eV, where 0.5 was allowed and predicting no change gives 1.03", "least_change_taken_as_resolved": "0.65 eV"}}, "failed": {"barrier for electrons": "an error in a change of 1.63 eV, against a bar of 0.50 and 1.60 for predicting no change"}}, "known_limit": "Against 12 measured cases on GaN and SiC, ten of this method's conduction edges were within about 0.8 eV, as often high as low. MgO's was about 3 eV too low, and that of an oxide of Al and Ti 1.5 eV too high. So a change in the barrier for electrons between insulators was no better than predicting none.", "caveats": ["By our own rule, a cell is partly crystallised if its cations' strongest Bragg peak is over half a perfect crystal's. Glassy ones have 0.15 to 0.4 of it, and some lie between.", "The hybrid's gaps of these glasses can miss those of real films by about 2 eV either way. Silica's is 9.9 eV against a measured 8.9 (Afanas'ev and Stesmans, 2000), and MgO's barriers on GaN are 2.3 eV for holes and 0.1 for electrons, against a measured 1.2 and 2.8 (Supardan and colleagues, 2019)."], "quench_ps": 13.8, "partly_crystallised": false, "density_g_cm3": 2.146, "optical_permittivity_zz": 2.801, "gap_ev": {"r2scan": 3.46, "hse06": 4.772, "dielectric_dependent_pbe0": 6.673, "dielectric_dependent_pbe0_with_vibrations": 5.889}, "cations": {"P": {"anions_around": 4.0, "median_bond_angstrom": 1.538}, "Ti": {"anions_around": 4.714, "median_bond_angstrom": 1.88}}, "largest_force_left_ev_angstrom": 0.06, "structure_from_learned_potential": {"lattice_angstrom": [[12.447, 0.0, 0.0], [0.0, 12.447, 0.0], [0.0, 0.0, 12.447]], "sites_fractional": [["O", 0.0244, 0.848, 0.8331], ["P", 0.1152, 0.3933, 0.2458], ["O", 0.2952, 0.9078, 0.3029], ["Ti", 0.0453, 0.6467, 0.6112], ["O", 0.8458, 0.1169, 0.9147], ["O", 0.4949, 0.362, 0.0005], ["O", 0.0862, 0.2702, 0.2466], ["Ti", 0.2542, 0.0297, 0.2823], ["O", 0.3718, 0.9417, 0.6777], ["O", 0.9544, 0.3478, 0.7979], ["Ti", 0.074, 0.7506, 0.3375], ["O", 0.9118, 0.0051, 0.7554], ["O", 0.5047, 0.1859, 0.1426], ["O", 0.1022, 0.6416, 0.4259], ["O", 0.0146, 0.4629, 0.2517], ["O", 0.254, 0.7823, 0.7957], ["O", 0.1282, 0.7234, 0.2071], ["O", 0.8951, 0.553, 0.4014], ["O", 0.2146, 0.6877, 0.9696], ["Ti", 0.1998, 0.3103, 0.026], ["O", 0.1862, 0.5993, 0.6655], ["O", 0.8678, 0.9208, 0.9354], ["O", 0.5459, 0.6742, 0.6812], ["Ti", 0.6635, 0.3025, 0.5015], ["O", 0.0888, 0.394, 0.9443], ["Ti", 0.335, 0.0463, 0.7686], ["O", 0.6702, 0.3572, 0.2379], ["O", 0.3437, 0.6102, 0.8383], ["O", 0.9251, 0.7386, 0.3318], ["O", 0.1698, 0.0645, 0.4111], ["O", 0.7303, 0.1904, 0.108], ["Ti", 0.6564, 0.5651, 0.7196], ["Ti", 0.3761, 0.9333, 0.0088], ["P", 0.9551, 0.829, 0.9302], ["O", 0.5943, 0.4744, 0.8107], ["O", 0.9711, 0.6392, 0.7352], ["Ti", 0.2989, 0.5388, 0.7123], ["Ti", 0.5843, 0.0514, 0.8843], ["O", 0.9194, 0.7053, 0.5328], ["P", 0.8361, 0.0129, 0.8506], ["P", 0.9711, 0.3896, 0.9134], ["O", 0.5168, 0.9694, 0.9836], ["O", 0.7484, 0.9879, 0.1436], ["O", 0.8031, 0.4934, 0.7232], ["O", 0.0231, 0.8372, 0.032], ["O", 0.6912, 0.1572, 0.4785], ["P", 0.1303, 0.9672, 0.4735], ["O", 0.3143, 0.2405, 0.1012], ["O", 0.0985, 0.8015, 0.6405], ["Ti", 0.5813, 0.3127, 0.1131], ["P", 0.3037, 0.7189, 0.8869], ["O", 0.6162, 0.1866, 0.9252], ["O", 0.2982, 0.1916, 0.736], ["O", 0.0783, 0.8866, 0.3939], ["P", 0.4574, 0.665, 0.5967], ["P", 0.8734, 0.672, 0.4236], ["O", 0.8964, 0.7223, 0.9273], ["Ti", 0.0497, 0.1532, 0.1624], ["Ti", 0.8674, 0.6086, 0.8267], ["O", 0.2574, 0.868, 0.0843], ["P", 0.3854, 0.1597, 0.161], ["O", 0.1711, 0.4249, 0.3522], ["O", 0.1804, 0.9758, 0.7291], ["O", 0.5074, 0.6778, 0.4835], ["O", 0.6862, 0.3606, 0.01], ["O", 0.3649, 0.7434, 0.6075], ["O", 0.4562, 0.3046, 0.794], ["O", 0.908, 0.3149, 0.9915], ["O", 0.797, 0.9847, 0.4328], ["O", 0.6007, 0.5306, 0.3228], ["Ti", 0.1556, 0.7769, 0.0759], ["P", 0.5766, 0.4111, 0.2974], ["O", 0.1282, 0.0434, 0.1938], ["O", 0.9049, 0.1192, 0.1701], ["O", 0.0469, 0.9961, 0.5598], ["O", 0.4789, 0.0742, 0.7917], ["O", 0.2869, 0.391, 0.7241], ["Ti", 0.776, 0.2461, 0.9695], ["O", 0.1828, 0.409, 0.1429], ["P", 0.7819, 0.0957, 0.1737], ["P", 0.8965, 0.2856, 0.4808], ["O", 0.6825, 0.3264, 0.6355], ["P", 0.3339, 0.2965, 0.79], ["O", 0.3554, 0.153, 0.2798], ["Ti", 0.0494, 0.9276, 0.7004], ["O", 0.8878, 0.169, 0.4302], ["O", 0.2289, 0.9098, 0.5215], ["O", 0.7454, 0.3008, 0.8297], ["O", 0.8931, 0.2735, 0.6025], ["Ti", 0.0409, 0.4922, 0.4159], ["O", 0.0316, 0.5097, 0.5611], ["O", 0.7169, 0.9947, 0.8244], ["Ti", 0.5774, 0.3444, 0.885], ["O", 0.3912, 0.7842, 0.9424], ["O", 0.7464, 0.1307, 0.2933], ["O", 0.9936, 0.3405, 0.4385], ["O", 0.2849, 0.3048, 0.902], ["O", 0.9178, 0.5016, 0.9208], ["O", 0.6588, 0.5346, 0.5596], ["O", 0.7513, 0.6941, 0.4195], ["P", 0.7791, 0.0977, 0.4119], ["O", 0.4871, 0.3981, 0.2143], ["O", 0.3592, 0.0439, 0.1216], ["Ti", 0.6338, 0.6083, 0.4454], ["O", 0.1084, 0.2023, 0.0361], ["O", 0.309, 0.0017, 0.9054], ["O", 0.5557, 0.3581, 0.4085], ["Ti", 0.2631, 0.849, 0.6548], ["O", 0.4075, 0.5508, 0.6084], ["O", 0.7925, 0.3454, 0.4441], ["Ti", 0.821, 0.3498, 0.7173], ["O", 0.7317, 0.66, 0.7975]]}, "structure_after_r2scan": {"lattice_angstrom": [[12.673, 0.233, 0.311], [0.233, 12.589, -0.483], [0.311, -0.483, 12.987]], "sites_fractional": [["O", 0.007, 0.8104, 0.7901], ["P", 0.064, 0.366, 0.2358], ["O", 0.3265, 0.9385, 0.2718], ["Ti", 0.0659, 0.644, 0.6323], ["O", 0.8434, 0.1138, 0.886], ["O", 0.4922, 0.4443, 0.0282], ["O", 0.039, 0.2459, 0.2347], ["Ti", 0.2499, 0.0442, 0.2887], ["O", 0.3618, 0.9586, 0.6825], ["O", 0.9153, 0.3247, 0.7957], ["Ti", 0.0656, 0.7416, 0.3088], ["O", 0.9147, 0.9876, 0.7367], ["O", 0.4596, 0.2501, 0.1381], ["O", 0.0966, 0.612, 0.3359], ["O", 0.9677, 0.4375, 0.2687], ["O", 0.2547, 0.7926, 0.7973], ["O", 0.0993, 0.7567, 0.1734], ["O", 0.903, 0.5727, 0.4308], ["O", 0.2229, 0.7007, 0.9611], ["Ti", 0.1563, 0.2937, 0.0116], ["O", 0.1847, 0.5796, 0.6981], ["O", 0.885, 0.9228, 0.9152], ["O", 0.5386, 0.6738, 0.7018], ["Ti", 0.6636, 0.306, 0.5033], ["O", 0.0556, 0.3564, 0.9242], ["Ti", 0.3813, 0.0582, 0.7799], ["O", 0.6563, 0.3654, 0.2326], ["O", 0.3527, 0.621, 0.8279], ["O", 0.9288, 0.7556, 0.3709], ["O", 0.1694, 0.0369, 0.4168], ["O", 0.7839, 0.1755, 0.1034], ["Ti", 0.6539, 0.577, 0.7378], ["Ti", 0.3817, 0.943, 0.9987], ["P", 0.9606, 0.8192, 0.8994], ["O", 0.5875, 0.498, 0.8346], ["O", 0.964, 0.5998, 0.7275], ["Ti", 0.3103, 0.5349, 0.7186], ["Ti", 0.6027, 0.0147, 0.8884], ["O", 0.9456, 0.7225, 0.5608], ["P", 0.8429, 0.0026, 0.834], ["P", 0.938, 0.3708, 0.9049], ["O", 0.526, 0.9379, 0.9721], ["O", 0.7306, 0.9903, 0.1515], ["O", 0.7831, 0.4804, 0.7442], ["O", 0.0418, 0.8441, 0.98], ["O", 0.7065, 0.1661, 0.4629], ["P", 0.151, 0.9338, 0.4684], ["O", 0.2729, 0.2396, 0.0875], ["O", 0.13, 0.7756, 0.6294], ["Ti", 0.5373, 0.3702, 0.1314], ["P", 0.3075, 0.7312, 0.8782], ["O", 0.6416, 0.1297, 0.9575], ["O", 0.3297, 0.1982, 0.7615], ["O", 0.1359, 0.8422, 0.385], ["P", 0.4635, 0.6669, 0.6128], ["P", 0.8893, 0.6925, 0.4623], ["O", 0.9016, 0.7194, 0.9192], ["Ti", 0.0446, 0.1225, 0.1481], ["Ti", 0.8665, 0.5965, 0.825], ["O", 0.2578, 0.8904, 0.0649], ["P", 0.3597, 0.1822, 0.1417], ["O", 0.141, 0.395, 0.3207], ["O", 0.1509, 0.9591, 0.7201], ["O", 0.5288, 0.6758, 0.5099], ["O", 0.6464, 0.3297, 0.028], ["O", 0.3749, 0.7505, 0.6211], ["O", 0.4596, 0.3103, 0.8531], ["O", 0.8699, 0.3163, 0.9836], ["O", 0.8327, 0.0028, 0.4118], ["O", 0.6461, 0.5335, 0.3566], ["Ti", 0.1559, 0.8022, 0.056], ["P", 0.591, 0.4311, 0.318], ["O", 0.1419, 0.039, 0.1906], ["O", 0.9199, 0.0521, 0.1609], ["O", 0.0502, 0.9475, 0.5394], ["O", 0.5205, 0.0629, 0.7899], ["O", 0.3251, 0.3927, 0.744], ["Ti", 0.7509, 0.2226, 0.9774], ["O", 0.11, 0.3845, 0.1263], ["P", 0.7982, 0.0798, 0.1706], ["P", 0.892, 0.3027, 0.4938], ["O", 0.6624, 0.3259, 0.6372], ["P", 0.3446, 0.3064, 0.8197], ["O", 0.325, 0.1701, 0.2543], ["Ti", 0.0391, 0.9029, 0.6764], ["O", 0.8997, 0.1918, 0.4258], ["O", 0.2476, 0.9035, 0.5274], ["O", 0.7034, 0.3036, 0.8435], ["O", 0.8723, 0.2789, 0.6055], ["Ti", 0.04, 0.4949, 0.4011], ["O", 0.0884, 0.5496, 0.5248], ["O", 0.7313, 0.9652, 0.8153], ["Ti", 0.5717, 0.3853, 0.9105], ["O", 0.3941, 0.7936, 0.9272], ["O", 0.781, 0.1412, 0.2846], ["O", 0.9866, 0.3651, 0.4709], ["O", 0.2661, 0.3256, 0.9112], ["O", 0.907, 0.4919, 0.9131], ["O", 0.6762, 0.5469, 0.5861], ["O", 0.7681, 0.7172, 0.4779], ["P", 0.8044, 0.1131, 0.3982], ["O", 0.49, 0.456, 0.2615], ["O", 0.3869, 0.072, 0.0881], ["Ti", 0.6639, 0.6171, 0.4781], ["O", 0.0853, 0.1755, 0.0247], ["O", 0.3254, 0.0112, 0.8975], ["O", 0.5686, 0.3709, 0.4167], ["Ti", 0.2635, 0.8565, 0.6629], ["O", 0.4111, 0.5567, 0.6118], ["O", 0.7889, 0.3595, 0.4585], ["Ti", 0.7832, 0.3377, 0.7293], ["O", 0.7372, 0.6677, 0.7983]]}, "run_times": ["r²SCAN and HSE06 on the channel's crystal in our DFT code (4 atoms): 11 s on 16 vCPUs (Intel Xeon).", "melt, quench and vibrations of the glass with PET-MAD, 6 runs (112 atoms): 2,794 to 4,199 s each on 4 vCPUs (AMD EPYC).", "r²SCAN relaxation of the glass in our DFT code, 6 runs (112 atoms): 216 to 617 s each on 16 vCPUs (AMD EPYC, Intel Xeon).", "levels of the glass in our DFT code, once with HSE06 and twice with dielectric-dependent PBE0, 6 runs (112 atoms): 343 to 1,052 s each on 16 vCPUs (AMD EPYC, Intel Xeon).", "melt and quench of the insulator on the channel with PET-MAD, 10 runs (289 atoms): 825 to 2,296 s each on 16 vCPUs (AMD EPYC, Intel Xeon).", "r²SCAN relaxation of the stack in our DFT code, 10 runs (379 atoms): 388 to 949 s each on 16 vCPUs (AMD EPYC, Intel Xeon)."]}